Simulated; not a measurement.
{"formula": "Y2CS", "space_group": "R-3m", "property": "lattice thermal conductivity", "of": {"temperature_K": 600}, "method": {"name": "the phonons' Boltzmann equation with three-phonon, four-phonon and isotope scattering, and wave-like tunnelling between branches, on forces from r²SCAN", "program": "The DFT code, phono3py 4.13 and FourPhonon 1.3, with our own scripts for the force constants", "known_error": "In our test of r²SCAN near 300 K on 44 crystals that are bonded in three dimensions, it lay typically 13% above single crystals' measured values and 50% above polycrystals', and one in ten was off by a factor of 2."}, "notes": ["The crystal is taken as perfectly ordered, and any mixing of its elements on one kind of site, as in a solid solution, would usually lower the conductivity, and greatly if their masses differ widely.", "The conductivity is a mean over directions, for the perfect lattice as it is at 0 K, whether or not that survives to this temperature.", "The force constants were fitted to the forces in 108 randomly displaced supercells, without the long-range forces of Born charges, for which the crystal's gap in r²SCAN is too narrow.", "The strongest bonds set the cubic forces' share, which says little of a loosely held atom.", "The carriers' medians are weighted by the heat that each mode carries, and that of the free path needn't be the product of the other two. These medians follow whichever modes still carry the heat, so more scattering can raise them.", "Branches are counted from the lowest at each wavevector.", "The phonons' mesh has 3,969 wavevectors, and a listed mode's share of the heat is that of all its equivalent wavevectors together. The modes nearest Γ also stand for the longer waves that the mesh misses, so their shares, and those of the lowest frequencies, depend on the mesh.", "Tunnelling between branches is in the conductivity, and is left out of the shares of the heat and of the medians.", "Wavevectors q are in the reciprocal axes of the conventional cell."], "caution": "The crystal's structure or ground state is in some doubt; see the notes after the results.", "structure": {"cell": {"a": 3.72, "c": 19.074}, "sites": [["Y", "6c", 0, 0, 0.263], ["C", "3a", 0, 0, 0], ["S", "3b", 0, 0, 0.5]], "relaxed_in": "r²SCAN", "starting_structure": "a calculated one from the Alexandria database"}, "values": {"conductivity_W_per_m_K": 5.6, "conductivity_by_axis_W_per_m_K": {"a": 6.1, "b": 6.1, "c": 4.6}, "isotopically_pure_conductivity_W_per_m_K": 5.6, "conductivity_in_100_nm_grains_W_per_m_K": 4.4, "conductivity_by_axis_within_one_100_nm_grain_W_per_m_K": {"a": 5.1, "b": 5.1, "c": 3.0}, "frequency_below_which_heat_is_carried_in_100_nm_grains_cm-1": {"50%": 114, "90%": 241}, "percent_of_heat_by_the_lowest_three_branches_in_100_nm_grains": 63, "lattice_thermal_diffusivity_mm2_per_s": 2.7, "isochoric_heat_capacity_MJ_per_m3_K": 2.1, "heat_carriers": {"median_free_path_nm": 14, "median_speed_km_per_s": 3.2, "median_lifetime_ps": 4.3, "percent_of_heat_capacity_that_carries_half_the_heat": 2.6}, "frequency_below_which_heat_is_carried_cm-1": {"50%": 95, "90%": 224}, "percent_of_heat_by_frequency_cm-1": {"0 to 50": 21, "50 to 100": 31, "100 to 150": 19, "150 to 200": 14, "200 to 250": 8, "250 to 300": 1, "300 to 350": 1, "over 350": 5}, "percent_of_heat_by_branch": {"1": 25, "2": 21, "3": 25, "4": 8, "5": 7, "6": 4, "7 to 12": 10}, "modes_that_carry_the_most_heat": [{"branch": 3, "at": "q = (0, 0, 1/3)", "equivalent_wavevectors": 2, "frequency_cm-1": 38, "speed_km_per_s": 6.4, "lifetime_ps": 82, "percent_of_heat": 3.8}, {"branch": 3, "at": "q = (1/21, 0, 0)", "equivalent_wavevectors": 6, "frequency_cm-1": 33, "speed_km_per_s": 6.7, "lifetime_ps": 26, "percent_of_heat": 2.9}, {"branch": 1, "at": "q = (0, 1/21, 1/3)", "equivalent_wavevectors": 6, "frequency_cm-1": 29, "speed_km_per_s": 3.8, "lifetime_ps": 66, "percent_of_heat": 2.4}, {"branch": 2, "at": "q = (1/21, 0, 1/3)", "equivalent_wavevectors": 6, "frequency_cm-1": 30, "speed_km_per_s": 4.0, "lifetime_ps": 48, "percent_of_heat": 1.9}, {"branch": 3, "at": "q = (0, 1/21, 1/3)", "equivalent_wavevectors": 6, "frequency_cm-1": 49, "speed_km_per_s": 6.2, "lifetime_ps": 17, "percent_of_heat": 1.6}, {"branch": 2, "at": "q = (1/21, 0, 0)", "equivalent_wavevectors": 6, "frequency_cm-1": 20, "speed_km_per_s": 4.0, "lifetime_ps": 40, "percent_of_heat": 1.6}, {"branch": 3, "at": "q = (1/21, 1/21, 1/3)", "equivalent_wavevectors": 12, "frequency_cm-1": 68, "speed_km_per_s": 6.2, "lifetime_ps": 7.1, "percent_of_heat": 1.1}, {"branch": 1, "at": "q = (1/21, 0, 1/3)", "equivalent_wavevectors": 6, "frequency_cm-1": 28, "speed_km_per_s": 3.6, "lifetime_ps": 29, "percent_of_heat": 1.0}], "heat_capacity_weighted_anharmonic_linewidth_percent_of_frequency": 3.4, "cubic_forces_at_classical_thermal_displacements_percent_of_harmonic": 18, "four_phonon_percent_of_heat_carrying_phonons_scattering": 10, "tunnelling_percent_of_conductivity": 3}, "ground_state": {"method": "r²SCAN", "program": "dft", "energy_above_hull_meV_per_atom": 0, "magnetic_order": "none"}, "notes_on_the_results": {"notes": ["The conductivity would be 14% higher without four-phonon scattering, and 2% lower in the relaxation-time approximation.", "Our own correction for the longest sound waves, which phono3py's mesh samples poorly, gives 8% of the conductivity.", "The grains' walls are taken to scatter every phonon. The conductivity in grains includes 0.19 W/(m K) of tunnelling, which was calculated again with the walls' scattering added to the modes' widths. The values by axis within one grain include tunnelling.", "Tunnelling isn't calculated again for the mean values without four-phonon scattering and with one isotope of each element, but is held at 0.19 W/(m K).", "By the fitted force constants, the lowest optical mode at Γ is 137 cm⁻¹, moving the atoms mostly perpendicular to c, with 100% of its kinetic energy on Y; and the lowest mode of the waves that double the cell, at q = (0, 0, 3/2), is 77 cm⁻¹, moving the atoms mostly perpendicular to c, with 97% of its kinetic energy on Y. A mode can be low because its atoms are heavy, so these shares needn't show which atom is held most loosely.", "A separate calculation of its harmonic spectrum, by frozen waves, found no imaginary mode at its own wavevectors.", "The remaining notes are on the crystal's structure and ground state.", "In r²SCAN, a gap as narrow as this crystal's is often half the real one, or less."]}, "run_times": {"this_property": ["Drawing of randomly displaced supercells: 1 s on 4 vCPUs (AMD EPYC).", "r²SCAN single point, 110 runs: from 7 s (16 atoms, 4×4×4 k-mesh) to 41 s (32 atoms, 90 k-points) on 16 vCPUs, summing to 26 min.", "r²SCAN single point, 2 runs (16 atoms, 49 k-points): 16 to 19 s each on 4 vCPUs (AMD EPYC).", "phono3py and FourPhonon, phonon Boltzmann transport with three-phonon scattering and randomly sampled four-phonon processes, after a fit of force constants to given forces (4 atoms, 3,969 three-phonon q-points): 3.4 min on 16 vCPUs (Intel Xeon).", "Together these used 7.8 vCPU-hours."]}}